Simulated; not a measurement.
{"formula": "Nb3W2Mo", "space_group": "Cmmm", "property": "orbital make-up of the electronic states", "method": {"name": "r²SCAN, with Löwdin's projections of the states", "program": "our DFT code", "known_error": "In our tests on 61 crystals, our DFT code and VASP agreed within 0.05 eV on a centre and 1 point on a share nine times in ten, but another choice of orbitals often changes a share by 10 to 60% of itself, and typically moves a centre by 0.1 eV, or by 0.3 for an early metal's d and 0.7 for a metal's p."}, "notes": ["Our DFT code projects the states on free atoms' orbitals, made orthogonal by Löwdin's method, and our own script averages over energy, so counts and shares are approximate.", "A shell's centre is the mean energy of the middle 80% of its filled states, over all its element's atoms, and its marks are the means around their 10% and 90% points. Its count includes its share of the bonds, so a formally empty shell has one too.", "Energies are from the Fermi level, and states are counted down to −17 eV. A shell may have gaps between its marks, so its centre is a mean and needn't be a level. Weight in a distant band can pull a mark far out, and the centre too.", "Densities of states are of both spins, and are converged to about 5%, except beside narrow peaks and in dips. Those at the Fermi level are averaged over about 0.1 eV, so beside a steep edge they take in its tail.", "The rest of the states lies in shells that aren't named, such as most elements' outer s, or in no orbital, as between the atoms. Most metals' empty p shells aren't projected on, so their neighbours' counts and shares take in part of that weight.", "These states are calculated without spin–orbit coupling, which would split W 5d."], "structure": {"cell": {"a": 4.558, "b": 13.673, "c": 6.453}, "sites": [["Nb", "4k", 0, 0, 0.2503], ["Nb", "8n", 0, 0.333, 0.2509], ["W", "2b", 0.5, 0, 0], ["W", "2c", 0.5, 0, 0.5], ["W", "4i", 0, 0.1668, 0], ["Mo", "4j", 0, 0.1661, 0.5]], "relaxed_in": "r²SCAN", "starting_structure": "a calculated one from the Alexandria database"}, "values": {"filled_shells": {"Nb 4d": {"electrons_per_atom": 4.2, "centre_eV": -2.12, "lower_mark_eV": -4.0, "upper_mark_eV": -0.5}, "W 5d": {"electrons_per_atom": 4.9, "centre_eV": -2.03, "lower_mark_eV": -3.8, "upper_mark_eV": -0.5}, "Mo 4d": {"electrons_per_atom": 5.3, "centre_eV": -1.95, "lower_mark_eV": -3.8, "upper_mark_eV": -0.5}}, "states_at_the_fermi_level_per_eV_per_atom": 0.55, "mean_states_per_eV_per_atom_in_ranges_from_the_fermi_level": {"−1.5 to 0 eV": 1.25, "−0.3 to 0 eV": 0.76, "0 to 0.3 eV": 0.5, "0 to 1.5 eV": 0.44}, "shares_at_the_fermi_level_percent": {"Nb 4d": 35, "W 5d": 30, "Mo 4d": 15, "the rest": 21}, "states_at_the_fermi_level_per_eV_per_atom_of_its_element": {"Nb 4d": 0.38, "W 5d": 0.5, "Mo 4d": 0.48}}, "ground_state": {"method": "r²SCAN", "program": "our DFT code", "energy_above_hull_meV_per_atom": 17, "magnetic_order": "none"}, "notes_on_the_results": {"notes": ["Within 1.5 eV of the Fermi level the density of states, per eV and atom and averaged over about 0.1 eV, is highest (1.81) at −0.80 eV. It stays above half of that from −2.38 to −0.23 eV, which reaches beyond those 1.5 eV. Within 1.5 eV of the Fermi level it is lowest (0.34) at +1.25 eV."]}, "run_times": {"this_property": ["Our DFT code, r²SCAN single point with density of states (12 atoms, 384 k-points, 2,250-point k-mesh for the density of states): 48 s on 16 vCPUs (AMD EPYC)."]}}